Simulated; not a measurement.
{"fragment": "CH3CN", "formula": "C2H3N", "face": "TiN(100)", "about": "Part of a network of reactions for the thermal atomic layer deposition of TiN on itself. The slab was cut from the crystal at rev-vdW-DF2's lattice (a = 4.230 Å), and is 6.4 Å thick, with its lowest 50% of atoms held and N and Ti outermost. In rev-vdW-DF2 it had the lowest surface energy of 6 endings with the film's own formula, of 6 low-index faces that aren't polar, each in its smallest cell. In rev-vdW-DF2's tests of this slab with Cl, CO and an adatom, a finer k-mesh than the energies' moved an energy of adsorption by up to 0.03 eV (1.4%), a wider cell (where the site was the same) by 0.010 eV (0.5%), and more held layers by 0.12 eV (6.2%), where the percentages are of those energies' mean size. Its low work function can bring the program's warning of density in the vacuum, but 7.5 Å more vacuum moved the energies of NH₃, NH₂ and Br by under 0.001 eV (0.1% of their binding). Vibrations are taken on a rigid slab, so by the reduced mass the stretch of a bond to one of its N, other than H's, can be a quarter or more too low.", "method": "Plane-wave PAW DFT. rev-vdW-DF2 made the structures and vibrations, from starts that learned potentials proposed, and r²SCAN+rVV10, optB88-vdW and RPBE are single points on those structures. optB88-vdW is close kin to rev-vdW-DF2, so their agreement shows little, and RPBE has no dispersion, so it binds large fragments too weakly. A star marks what is adsorbed. Each fragment is alone in its cell on a clean face, where a film that grows is crowded and rough. Energies are electronic, with no zero-point energy unless they say so. The slab is Ti48N48, with its lowest 48 atoms held, in a cell of 1.07 nm² by 25 Å, with a dipole correction. Its k-mesh is 2×2 shifted for structures and 3×3 for energies, which are extrapolated from a Gaussian smearing of 0.2 eV. Each energy had a search for lower electronic states. rev-vdW-DF2's also tested for a magnet, and the other methods have spin only where it found one. Free molecules and solids were relaxed in rev-vdW-DF2 too, in cells and meshes of their own, and each method has one cutoff for them and the slab. Atoms count as bonded within 1.22 times the sum of their covalent radii plus 0.1 Å, and hollows of different stacking aren't told apart. Wavenumbers are with the slab held still, so by the reduced mass the stretch of a bond to one of its atoms is too low, by up to about half where that atom is much the lighter.", "search": "The learned potential PET-MAD relaxed 112 starts, which were made by docking it at random sites. It then tried 64 changes to the lowest. Another learned potential relaxed 144 more starts. DFT relaxed 2 of the proposed structures.", "known_errors": ["Against 9 binding energies of H, O and small molecules on Ru, Rh and Ir, derived from measurements, the mean absolute error was 0.33 eV (29% of the mean size) in rev-vdW-DF2, 0.49 (43%) in r²SCAN+rVV10, 0.33 (29%) in optB88-vdW and 0.29 (25%) in RPBE. In rev-vdW-DF2, all of them were too strong. RPBE's error is mostly that of NH₃ and two alkanes, which it binds too weakly or not at all. In rev-vdW-DF2, 7 differences between them of over 0.2 eV (0.61 on average) were 25% off, and 100% had the right sign. So rev-vdW-DF2 missed our pass mark (0.2 eV and 25%, with differences under 50% off and 85% right in sign). Trends between faces are barely tested. No measured case had a halogen, a precursor or a large ligand, or was on Mo or a compound.", "A random 75 early fragments were searched again, about three times as hard and from another seed. In rev-vdW-DF2 that found a state over 0.1 eV lower (3% of a mean formation energy) in 6 of them, by at most 0.8 eV. The larger ones among them had had about 50 to 65 starts on PET-MAD, where later ones have 112."], "adsorption_energy_eV": {"reaction": "CH3CN(g) → CH3CN*", "rev-vdW-DF2": -0.68, "r²SCAN+rVV10": -0.75, "optB88-vdW": -0.73, "RPBE": -0.19, "range": "0.56 eV, 95% of their mean size (0.07 eV without RPBE)", "signs": "agree"}, "formation_energy_eV": {"reaction": "2 CH4(g) + NH3(g) → CH3CN* + 4 H2(g)", "rev-vdW-DF2": 2.72, "r²SCAN+rVV10": 3.08, "optB88-vdW": 2.57, "RPBE": 3.3, "range": "0.73 eV, 25% of their mean size (0.51 eV without RPBE)", "signs": "agree"}, "desorption": {"about": "Whole, by detailed balance with an ideal gas, assuming that every collision sticks with no barrier, on 15 sites a nm². It may react sooner. The adsorbate's atoms vibrate harmonically on a rigid slab, with imaginary modes and those under 50 cm⁻¹ raised to that, which understates the entropy of what is loosely bound.", "°C": [200, 300, 400], "rev-vdW-DF2_zero_point_change_on_adsorbing_eV": 0.03, "free_energy_of_adsorption_at_10_Pa_eV": {"rev-vdW-DF2": [0.43, 0.64, 0.86], "r²SCAN+rVV10": [0.36, 0.58, 0.79], "optB88-vdW": [0.38, 0.59, 0.81]}, "log10_rate_constant_per_s": {"rev-vdW-DF2": [8.6, 9.7, 10.4], "r²SCAN+rVV10": [7.9, 9.1, 9.9], "optB88-vdW": [8.1, 9.3, 10.1], "range": [0.7, 0.6, 0.5]}, "unbound_at_this_structure_or_too_weakly_bound_for_a_rate_in": ["RPBE"]}, "in_rev-vdW-DF2": {"bonded": "N to 1 Ti", "bonds_to_the_slab_Å": {"N6–Ti(s)": [2.18]}, "own_bonds_Å": {"C1–H2": 1.1, "C1–H3": 1.1, "C1–H4": 1.1, "C1–C5": 1.45, "C5–N6": 1.16}, "bader_charge_e": -0.08, "bader_charges_e": {"C1": 0.1, "H2": 0.06, "H3": 0.06, "H4": 0.06, "C5": 0.88, "N6": -1.25}, "work_function_eV": {"clean": 3.17, "with_it": 1.95}, "d_band_centre_of_the_bonded_atoms_when_clean_eV": 0.79, "largest_move_of_a_slab_atom_Å": 0.1, "wavenumbers_cm-1": "23 43 48 157 158 185 362 362 935 1010 1011 1357 1416 1417 2241 2948 3011 3013", "poses_and_their_eV_above_it_on_the_structures_mesh": [["N to 1 Ti", 0.0], ["C to 1 Ti; N to 2 Ti", 0.2]], "structure_Å": "C1 0.00 0.00 4.74; H2 -0.62 -0.82 5.12; H3 -0.38 0.95 5.14; H4 1.03 -0.14 5.09; C5 -0.04 0.02 3.29; N6 -0.06 0.03 2.13; Ti(s) -0.07 0.04 -0.05"}, "run_times": ["a search for a fragment's poses with the learned potential PET-MAD (102 atoms): 518 s on 16 vCPUs (AMD EPYC).", "relaxations with a learned potential, and not DFT (102 atoms): 25 s on one shared H100.", "rev-vdW-DF2 relaxation of a slab, 3 runs (96 to 102 atoms): 72 to 353 s each on 16 vCPUs (AMD EPYC, Intel Xeon).", "rev-vdW-DF2 single point on a slab, with a search for lower electronic states, 3 runs (96 to 102 atoms): 53 to 339 s each on 16 vCPUs (AMD EPYC, Intel Xeon).", "r²SCAN+rVV10 single point on a slab, with a search for lower electronic states, 2 runs (96 to 102 atoms): 141 to 312 s each on 16 vCPUs (AMD EPYC, Intel Xeon).", "optB88-vdW single point on a slab, with a search for lower electronic states, 2 runs (96 to 102 atoms): 53 to 72 s each on 16 vCPUs (AMD EPYC).", "RPBE single point on a slab, with a search for lower electronic states, 2 runs (96 to 102 atoms): 97 to 125 s each on 16 vCPUs (Intel Xeon).", "rev-vdW-DF2 force constants of an adsorbate by finite differences in the DFT code (102 atoms): 449 s on 16 vCPUs (AMD EPYC)."]}